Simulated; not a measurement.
{"formula": "Ti2RhAu", "space_group": "P4/mmm", "property": "optical response and colour of a metal", "method": {"name": "r²SCAN", "program": "dft", "known_error": "In our tests on 21 metals, its reflectance near 633 nm missed the measured one by 4 percentage points in the median, but by 19 to 28 in copper, TiN and AuAl₂, and in an earlier test by 38 in VN."}, "notes": ["The spectrum is that of independent particles, without local fields or spin–orbit coupling. The free electrons' damping isn't calculated, but taken as 0.1 eV. The transitions between bands are smeared by 0.1 eV, and their lifetimes, which would smooth peaks and dips, are left out.", "A reflectance is a flat surface's at normal incidence, and the colour is that of its mirror reflection in daylight. They and ε are means over polarisations. The film is free-standing and has that mean ε, and the sunlight is AM1.5G. The sphere is far smaller than the wavelength, and a value for a range is a mean over photon energy. The dip is the lowest clear local minimum from 390 to 750 nm, and its place is only rough.", "r²SCAN puts the filled d bands of Au too high, so any transitions from them begin too low, in a true metal by some tenths of an eV. These are the figures of the magnetic order that is given, and can change much with that order. The plasma energy and colour can be far off if the moments are false.", "The lowest plasmon is taken as the first energy at which ε₁ rises through zero with an ε₂ under 2, or under 5 if that zero is sharp. The strongest peak of energy loss can lie far higher. Over 8 eV ε₁ often grazes zero, so the plasmon can be many eV wide, and another zero could have counted. Its energy hasn't been tested against measurement.", "The remaining notes are on the crystal's structure and ground state.", "r²SCAN can give a metal moments that are too large, or that the real one lacks, and can choose the wrong order."], "values": {"unscreened_plasma_energy_of_free_electrons_eV": 3.96, "least_unscreened_plasma_energy_over_polarisations_eV": 2.89, "polarisation_of_plasmon_and_onset": "across c", "lowest_plasmon_eV": 11.09, "interband_onset_eV": null, "reflectance_percent": {"450 nm": 48, "550 nm": 47, "633 nm": 56, "650 nm": 58}, "permittivity_at_633_nm": {"ε1": -4.6, "ε2": 16}, "dip_in_reflectance": {"wavelength_nm": 490, "reflectance_percent": 45}, "interband_ε2": {"0.5 eV": 103, "0.75 eV": 65, "1 eV": 45, "1.25 eV": 32, "1.5 eV": 27, "2 eV": 15, "3 eV": 16, "5 eV": 12}, "plasmonic_quality_−ε1/ε2_at_633_nm": 0.3, "colour_CIELAB": {"L*": 75, "a*": 7, "b*": 1, "C*": 7}, "sunlight_absorbed_by_an_opaque_piece_percent": 39, "daylight_through_a_10_nm_film_percent": 31, "width_of_hyperbolic_range_eV": 0.0, "absorption_of_a_small_sphere_in_water_um2_per_um3": {"400 to 700 nm": 16, "700 to 1350 nm": 4.7}, "mean_interband_ε2_from_800_to_2500_nm": 50}, "structure": {"cell": {"a": 2.934, "c": 7.358}, "sites": [["Ti", "2g", 0, 0, 0.2313], ["Rh", "1c", 0.5, 0.5, 0], ["Au", "1d", 0.5, 0.5, 0.5]], "relaxed_in": "r²SCAN", "starting_structure": "a calculated one from the Alexandria database"}, "ground_state": {"method": "r²SCAN", "program": "dft", "energy_above_hull_meV_per_atom": 48, "magnetic_order": "antiferromagnetic"}, "notes_on_the_results": {"notes": ["The free electrons' plasma energy is 3.96 eV (4.4 across c and 2.9 along c). The plasmon is given for light polarised across c, where the crystal conducts best. That polarisation's ε₁ first rises through zero at 2.31 eV, but with an ε₂ of 14 that is too damped to count as a plasmon. The lowest zero that is sharp, or has little loss, is the plasmon at 11.09 eV.", "Up to 8 eV, the mean ε₂ of the transitions between bands has a local peak of 17 at 2.8 eV. For light polarised across c, the ε₂ of the transitions between bands is already over 1 at 0.3 eV, the lowest energy that is looked at, so no onset is given. A clear window, in which it stays under 1 just above the plasmon, is looked for only where the plasmon lies under 5 eV.", "At 633 nm, depending on the polarisation, it reflects 59% across c and 50% along c, a contrast of 9 points.", "The absorption of a small sphere of it in water has no strong, clear peak between 0.5 and 5 eV, but rises to 45 μm² per μm³ by 5 eV. The sphere's plasmon needs ε₁ near −3.5 and a small ε₂.", "From 2.82 eV to 3.84 eV, ε₁ is negative for one polarisation and positive for another, and that is the widest of several such stretches. But to count as hyperbolic it has to be larger in size than ε₂ in both, and no such range is 0.05 eV wide. Within that stretch it comes nearest at 3.44 eV, where ε is −2.3 + 13i across c and 4.4 + 13i along c."]}, "run_times": {"this_property": ["r²SCAN single point with independent-particle optics (8 atoms, 1,734 k-points, 867-point k-mesh for the optics, 131 bands, k·p interpolation between the k-points, spin-polarised): 84 s on 16 vCPUs (AMD EPYC)."]}}